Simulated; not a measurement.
{"formula": "Ca2ZnSb2", "space_group": "Cmc2_1", "property": "band gap", "method": {"name": "HSE06, without phonons or spin–orbit coupling, but for the values that name the coupling", "program": "dft"}, "notes": ["HSE06's band edges were sought on its k-mesh, at points where the ground state's bands lie at or near their edges, and where its own levels pointed to a narrower gap. So a place that symmetry doesn't fix is usually taken from those bands, and is only rough.", "The change that spin–orbit coupling makes to the gap is from HSE06 made self-consistent with it.", "In our tests on 16 gaps under 4 eV, HSE06 with the coupling was 0.2 eV narrower than measured on average, and it can be 1 eV narrower in an ionic crystal.", "Coordinates of k are in the reciprocal axes of the conventional cell."], "structure": {"cell": {"a": 4.513, "b": 16.926, "c": 7.263}, "sites": [["Ca", "4a", 0, 0.02, 0], ["Ca", "4a", 0, 0.2028, 0.3053], ["Zn", "4a", 0, 0.4088, 0.159], ["Sb", "4a", 0, 0.1689, 0.7519], ["Sb", "4a", 0, 0.4319, 0.7804]], "relaxed_in": "r²SCAN+rVV10", "starting_structure": "a calculated one from the Open Quantum Materials Database"}, "values": {"band_gap_eV": 0.68, "gap_type": "indirect", "valence_top_at": "Γ", "conduction_bottom_at": "zone-boundary point k = (0, 1, 0)", "least_direct_gap_eV": 1.0, "least_direct_gap_at": "near k = (0, 0.33, 0)", "band_gap_with_spin_orbit_eV": 0.49, "least_direct_gap_with_spin_orbit_eV": 0.82}, "ground_state": {"method": "r²SCAN+rVV10", "program": "dft", "energy_above_hull_meV_per_atom": 0, "band_gap_eV": 0.47, "band_gap_with_spin_orbit_eV": 0.3, "magnetic_order": "none"}, "notes_on_the_results": {"on_the_method": {"known_error": "In our tests on 27 semiconductors to which it gave under 1 eV, HSE06 missed the measured gap by 0.2 eV on average."}}, "run_times": {"this_property": ["HSE06 single point with band energies, 2 runs (10 atoms, bands at 2 k-points): 27 s (36 k-points) and 34 s (48 k-points) on 16 vCPUs (AMD EPYC).", "HSE06+SOC single point with band energies (10 atoms, 36 k-points, bands at 2 k-points): 2.0 min on 32 vCPUs (AMD EPYC).", "Together these used 82 vCPU-minutes."]}}